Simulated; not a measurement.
{"formula": "V8Mn", "space_group": "I4/mmm", "property": "plasma frequency and Fermi velocity", "method": {"name": "r²SCAN", "program": "The DFT code and BoltzTraP2 26.3.1", "known_error": "In our tests on 28 metals, its plasma frequencies missed the measured ones by 13% in the median and were mostly too high, most of all in the magnets Fe and FeSn, at 1.7 and 2.6 times the measured."}, "notes": ["BoltzTraP2 interpolated the bands from 1170 irreducible k-points. The sums over the Fermi surface are at 300 K, without spin–orbit coupling. The plasma frequency is Drude's, unscreened. All electrons are taken to have one mean free path λ, which isn't calculated. Correlations that make electrons heavier are left out.", "These are the figures of the magnetic order that is given, and can change much with that order.", "The remaining notes are on the crystal's structure and ground state.", "r²SCAN can give a metal moments that are too large, or that the real one lacks, and can choose the wrong order."], "caution": "The crystal's structure or ground state is in some doubt; see the notes after the results.", "structure": {"cell": {"a": 8.902, "c": 2.936}, "sites": [["V", "8h", 0.3372, 0.3372, 0], ["V", "8i", 0.3337, 0, 0], ["Mn", "2a", 0, 0, 0]], "relaxed_in": "r²SCAN", "starting_structure": "a calculated one from the Alexandria database"}, "values": {"plasma_frequency_eV": 5.74, "rms_fermi_velocity_1e5_m_per_s": 3.5, "resistivity_times_mean_free_path_1e-16_ohm_m2": 5.74, "lowest_plasma_frequency_eV": 5.16, "highest_plasma_frequency_eV": 6.75, "resistivity_times_mean_free_path_along_best_axis_1e-16_ohm_m2": 3.91, "resistivity_times_mean_free_path_along_worst_axis_1e-16_ohm_m2": 7.48, "spin_polarisation_of_current_percent": 16}, "ground_state": {"method": "r²SCAN", "program": "dft", "energy_above_hull_meV_per_atom": 14, "magnetic_order": "ferrimagnetic", "kind_of_order_is_decided_in_this_method": false}, "notes_on_the_results": {"notes": ["The plasma frequency is 5.16 eV in the ab plane and 6.75 along c, with a root mean square of 5.74.", "The resistivity times λ is 7.48 × 10⁻¹⁶ Ω m² in the ab plane and 3.91 along c, with a harmonic mean of 5.74.", "The mean plasma frequency is 4.38 eV for the majority spin and 3.71 eV for the minority spin, which add in squares. In these sums the two spins have 0.65 and 0.67 states per eV and atom, with root-mean-square velocities of 3.81 and 3.18 × 10⁵ m/s. With one relaxation time, the current's spin polarisation is 16%, in favour of the majority spin.", "The remaining notes are on the crystal's structure and ground state.", "The magnetic order is undecided, since the lowest states are too close to rank with confidence."]}, "run_times": {"this_property": ["r²SCAN single point with band energies, 8 runs (9 atoms, 768 k-points, spin-polarised): from 16 s (bands at 78 k-points) to 30 s (bands at 457 k-points) on 16 vCPUs (AMD EPYC), summing to 3.2 min.", "BoltzTraP2, band interpolation and Boltzmann transport, 4 runs (9 atoms, 26 bands): from 8 s (78 irreducible k-points) to 23 s (1,170 irreducible k-points) on 4 vCPUs (AMD EPYC), summing to 57 s.", "Together these used 54 vCPU-minutes."]}}